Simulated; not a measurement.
{"formula": "TiV2Cu", "space_group": "P4mm", "property": "Bader charges", "method": {"name": "r²SCAN, with Bader's analysis of the density", "program": "our DFT code", "known_error": "In our tests on over 100 crystals, our DFT code's and VASP's mean charges of an element differed by 0.01 e in the median, and by about 0.3 e at most, in perchlorates, where our DFT code's match a calculation with all the electrons."}, "notes": ["Sites are numbered by element in the order of the structure's list, and are given only where an element's atoms differ by 0.05 e or more.", "A Bader charge is not an oxidation state: in a salt it's usually smaller, and in an alloy it also counts how the atoms share the space.", "Our own script averages the atoms' charges, and gives any maximum of the density on a bond between two like atoms of a non-metal or metalloid to those atoms.", "Electrons between the atoms, as in an electride, count as an atom's unless the density has a maximum there.", "The remaining notes are on the crystal's structure and ground state.", "r²SCAN can give a metal moments that are too large, or that the real one lacks, and can choose the wrong order.", "r²SCAN's large moments on V made several metals' volumes over 5% too large in our tests."], "values": {"mean_charges_e": {"Ti": 0.98, "V": 0.05, "Cu": -1.09}, "charges_of_unlike_sites_e": {"V1": 0.3, "V2": -0.2}, "mean_basin_volumes_Å3": {"Ti": 11.6, "V": 14.0, "Cu": 16.8}}, "structure": {"cell": {"a": 3.092, "c": 5.901}, "sites": [["Ti", "1a", 0, 0, 0], ["V", "1a", 0, 0, 0.4931], ["V", "1b", 0.5, 0.5, 0.2651], ["Cu", "1b", 0.5, 0.5, 0.7475]], "relaxed_in": "r²SCAN", "starting_structure": "a calculated one from the Alexandria database"}, "ground_state": {"method": "r²SCAN", "program": "our DFT code", "energy_above_hull_meV_per_atom": 66, "magnetic_order": "antiferromagnetic"}, "run_times": {"this_property": ["Our DFT code, r²SCAN single point with Bader charges (8 atoms, 864 k-points, spin-polarised): 57 s on 4 vCPUs (AMD EPYC)."]}}